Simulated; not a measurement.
{"formula": "Hf7B4C4", "space_group": "Immm", "property": "Bader charges", "method": {"name": "r²SCAN, with Bader's analysis of the density", "program": "our DFT code", "known_error": "In our tests on over 100 crystals, our DFT code's and VASP's mean charges of an element differed by 0.01 e in the median, and by about 0.3 e at most, in perchlorates, where our DFT code's match a calculation with all the electrons."}, "notes": ["Sites are numbered by element in the order of the structure's list, and are given only where an element's atoms differ by 0.05 e or more.", "A Bader charge is not an oxidation state: in a salt it's usually smaller, and in an alloy it also counts how the atoms share the space.", "Our own script averages the atoms' charges, and gives any maximum of the density on a bond between two like atoms of a non-metal or metalloid to those atoms.", "Electrons between the atoms, as in an electride, count as an atom's unless the density has a maximum there.", "The values leave out spin–orbit coupling."], "structure": {"cell": {"a": 3.225, "b": 3.362, "c": 33.693}, "sites": [["Hf", "2a", 0, 0, 0], ["Hf", "4j", 0.5, 0, 0.0799], ["Hf", "4j", 0.5, 0, 0.2165], ["Hf", "4j", 0.5, 0, 0.3504], ["B", "4i", 0, 0, 0.4728], ["B", "4j", 0.5, 0, 0.4447], ["C", "4j", 0.5, 0, 0.146], ["C", "4j", 0.5, 0, 0.2849]], "relaxed_in": "r²SCAN", "starting_structure": "a calculated one, made by putting other elements into a structure from the Materials Project or the Crystallography Open Database and relaxing it with the learned potential PET-OMat"}, "values": {"mean_charges_e": {"Hf": 1.86, "B": -1.11, "C": -2.15}, "charges_of_unlike_sites_e": {"Hf1": 1.73, "Hf2": 1.66, "Hf3": 2.03, "Hf4": 1.96, "B1": -0.92, "B2": -1.3, "C1": -2.18, "C2": -2.11}, "mean_basin_volumes_Å3": {"Hf": 11.9, "B": 10.8, "C": 14.1}}, "ground_state": {"method": "r²SCAN", "program": "our DFT code", "energy_above_hull_meV_per_atom": 45, "magnetic_order": "none"}, "run_times": {"this_property": ["Our DFT code, r²SCAN single point with Bader charges (15 atoms, 484 k-points): 24 s on 16 vCPUs (AMD EPYC)."]}}